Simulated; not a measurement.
{"formula": "FePd4Cu5", "space_group": "P4/mmm", "property": "magnetic ground state among collinear orders", "method": {"name": "r²SCAN", "program": "dft", "known_error": "On metals of V to Ni other than oxides and halides in our tests, it told rightly whether a magnet has a net moment or is an antiferromagnet in 82 of 96, made strong magnets' net moments 14% too large on average, and gave moments to 13 of 22 that have no magnetic order. Its competing phases and elements may have used any of our builds. Put on one zero, their energies agreed within 0.13 meV per atom in nine of ten, but about one magnetic run in fifty ended in another state."}, "notes": ["The moments are spins alone, and a site's is that within a sphere whose radius is about 0.4 of its atom's shortest bond.", "A label such as Pd1 counts that element's sites, in the structure's order.", "Moments that are too large can reverse the polarisation's sign, as they do in iron.", "r²SCAN puts the magnetic metals Cr, Fe and Co too low in energy beside many of their compounds, so one that has been made can seem unstable, most of all where that element is among its competing phases.", "In our tests r²SCAN made most magnetic metals' net moments too large, a few by over half. A weak moment can be several times too large, and even a large one may not be real."], "caution": "Some of these results are doubtful; see the notes after them.", "values": {"magnetic_order": "ferromagnetic", "kind_of_order_is_decided_in_this_method": false, "net_moment_μB_per_formula_unit": 3.45, "magnetisation_T": 0.31, "site_moments_μB": {"Fe": 3.17, "Pd1": 0.08, "Cu2": 0.09}, "spin_polarisation_at_fermi_level_percent": -33, "list_of_orders": [{"order": "parallel spins", "energy_meV_per_magnetic_atom": 0}, {"order": "spins opposed in none of the Fe–Fe pairs at 3.01 Å, none at 4.25 Å and all at 14.35 Å", "energy_meV_per_magnetic_atom": 2.3}, {"order": "spins opposed in 1/4 of the Fe–Fe pairs at 3.01 Å, half at 4.25 Å and none at 14.35 Å", "energy_meV_per_magnetic_atom": 90}, {"order": "spins opposed in half of the Fe–Fe pairs at 3.01 Å, half at 4.25 Å and none at 14.35 Å", "energy_meV_per_magnetic_atom": 121}, {"order": "spins opposed in all of the Fe–Fe pairs at 3.01 Å, none at 4.25 Å and all at 14.35 Å", "energy_meV_per_magnetic_atom": 172}]}, "structure": {"cell": {"a": 3.006, "c": 14.351}, "sites": [["Fe", "1a", 0, 0, 0], ["Pd", "2g", 0, 0, 0.1914], ["Pd", "2g", 0, 0, 0.3972], ["Cu", "1d", 0.5, 0.5, 0.5], ["Cu", "2h", 0.5, 0.5, 0.0914], ["Cu", "2h", 0.5, 0.5, 0.2956]], "relaxed_in": "r²SCAN", "starting_structure": "a calculated one from the Alexandria database"}, "ground_state": {"method": "r²SCAN", "program": "dft", "energy_above_hull_meV_per_atom": 71}, "notes_on_the_results": {"notes": ["By their coarse meshes of k-points, the list's energies can be several meV off.", "The polarisation is averaged over about 0.1 eV, and is negative since it favours the minority spin.", "The magnetic order is undecided, since the lowest states are too close to rank with confidence. One of them has opposed spins and no net moment, and the values are for another.", "This is the lowest state found from nine collinear starts. The list's distances and energies, per Fe, are from rougher runs with fewer k-points, on the structure relaxed from parallel spins. With the full k-points, and relaxed only where that promised a gain, the best other state lies 1.6 meV per Fe higher. The list leaves out further states, from +142 up."]}}